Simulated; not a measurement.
{"material": "amorphous Si₀.₉La₀.₁O₁.₁₉N₀.₅₁ on GaN", "family": "amorphous insulators on GaN and silicon carbide", "design": {"channel": "GaN", "host": "Si", "guest": "La", "share": 0.1, "nitrogen": 0.3}, "what": "one periodic stack of amorphous Si₀.₉La₀.₁O₁.₁₉N₀.₅₁ and GaN(0001), with two interfaces", "formula": "Ga120La5H18N147O62Si43", "method": "Quenched from the melt with the learned potential PET-MAD, and partly relaxed in r²SCAN with the channel's inner planes held. The barriers use this stack's line-up, HSE06 edges for the channel, and dielectric-dependent PBE0 edges for the vibrating glass. The channel is two mirrored halves, whose backs are capped with hydrogen and face each other across a gap.", "check_against_measurements": {"summary": "Barriers for holes were compared with 18 photoemission values from three groups, mostly of simple oxides on GaN. A change of insulator within one group's values was 0.63 eV off, against 1.03 eV for predicting no change, but among the metal oxides alone it was hardly better than predicting no change. Barriers for electrons failed the same check (1.6 eV off, no better than no change), and oxynitrides, the interface's own dipole and the other properties are unchecked.", "properties": {"barrier for holes": {"bar": "missed, with an error in a change of 0.63 eV, where 0.5 was allowed and predicting no change gives 1.03", "least_change_taken_as_resolved": "0.65 eV"}}, "failed": {"barrier for electrons": "an error in a change of 1.63 eV, against a bar of 0.50 and 1.60 for predicting no change"}}, "known_limit": "Against 12 measured cases on GaN and SiC, ten of this method's conduction edges were within about 0.8 eV, as often high as low. MgO's was about 3 eV too low, and that of an oxide of Al and Ti 1.5 eV too high. So a change in the barrier for electrons between insulators was no better than predicting none.", "caveats": ["By our own rule, a cell is partly crystallised if its cations' strongest Bragg peak is over half a perfect crystal's. Glassy ones have 0.15 to 0.4 of it, and some lie between.", "The hybrid's gaps of these glasses can miss those of real films by about 2 eV either way. Silica's is 9.9 eV against a measured 8.9 (Afanas'ev and Stesmans, 2000), and MgO's barriers on GaN are 2.3 eV for holes and 0.1 for electrons, against a measured 1.2 and 2.8 (Supardan and colleagues, 2019)."], "against_photoemission": "This very pair wasn't compared. In the check's SiO₂ on GaN, the barrier for holes is within 0.1 eV of the median of 2 series of measurements (whose values span 1.2 eV). Nitrogen moves the valence edge, and this design may miss by another amount.", "quench_ps": 13.8, "partly_crystallised": false, "strongest_bragg_peak_of_the_cations": 0.164, "barriers_ev": {"electrons": 3.705, "holes": -0.319}, "r2scan_gap_at_one_k_point_ev": 0.635, "largest_force_left_ev_angstrom": 0.03, "structure_from_learned_potential": {"lattice_angstrom": [[9.567, 5.524, 0.0], [-9.567, 5.524, 0.0], [0.0, 0.0, 48.019]], "sites_fractional": [["Ga", 0.005, 0.4995, 0.5844], ["Ga", 0.1636, 0.8256, 0.5867], ["Ga", 0.9863, 0.9873, 0.584], ["Ga", 0.1622, 0.3228, 0.5819], ["Ga", 0.3294, 0.6642, 0.5821], ["Ga", 0.3326, 0.1581, 0.585], ["Ga", 0.5024, 0.502, 0.5888], ["Ga", 0.6585, 0.8281, 0.5796], ["Ga", 0.4977, 0.001, 0.5776], ["Ga", 0.6703, 0.3533, 0.5866], ["Ga", 0.8191, 0.6423, 0.5848], ["Ga", 0.8343, 0.1663, 0.5861], ["N", 0.1672, 0.6665, 0.5701], ["N", 0.3264, 0.9917, 0.5698], ["N", 0.1611, 0.155, 0.5726], ["N", 0.3298, 0.4946, 0.5728], ["N", 0.4916, 0.8315, 0.5687], ["N", 0.4921, 0.3304, 0.5725], ["N", 0.6627, 0.6615, 0.5697], ["N", 0.8281, 0.9997, 0.5699], ["N", 0.6665, 0.1733, 0.5746], ["N", 0.8426, 0.4937, 0.5685], ["N", 0.9922, 0.8214, 0.5737], ["N", 0.0009, 0.3303, 0.5713], ["Ga", 0.1661, 0.6669, 0.5298], ["Ga", 0.3305, 0.9986, 0.5293], ["Ga", 0.1663, 0.1647, 0.5303], ["Ga", 0.3345, 0.4993, 0.5305], ["Ga", 0.4988, 0.8322, 0.5282], ["Ga", 0.4994, 0.3337, 0.5314], ["Ga", 0.6663, 0.6645, 0.5298], ["Ga", 0.8334, 0.0009, 0.5297], ["Ga", 0.6692, 0.1705, 0.5306], ["Ga", 0.8348, 0.4996, 0.5294], ["Ga", 0.9986, 0.8305, 0.5313], ["Ga", 0.9999, 0.3339, 0.5302], ["N", 0.0, 0.5, 0.5169], ["N", 0.1667, 0.8333, 0.5169], ["N", 0.0, 0.0, 0.5169], ["N", 0.1667, 0.3333, 0.5169], ["N", 0.3333, 0.6667, 0.5169], ["N", 0.3333, 0.1667, 0.5169], ["N", 0.5, 0.5, 0.5169], ["N", 0.6667, 0.8333, 0.5169], ["N", 0.5, 0.0, 0.5169], ["N", 0.6667, 0.3333, 0.5169], ["N", 0.8333, 0.6667, 0.5169], ["N", 0.8333, 0.1667, 0.5169], ["Ga", 0.0, 0.5, 0.4761], ["Ga", 0.1667, 0.8333, 0.4761], ["Ga", 0.0, 0.0, 0.4761], ["Ga", 0.1667, 0.3333, 0.4761], ["Ga", 0.3333, 0.6667, 0.4761], ["Ga", 0.3333, 0.1667, 0.4761], ["Ga", 0.5, 0.5, 0.4761], ["Ga", 0.6667, 0.8333, 0.4761], ["Ga", 0.5, 0.0, 0.4761], ["Ga", 0.6667, 0.3333, 0.4761], ["Ga", 0.8333, 0.6667, 0.4761], ["Ga", 0.8333, 0.1667, 0.4761], ["N", 0.1667, 0.6667, 0.4628], ["N", 0.3333, 1.0, 0.4628], ["N", 0.1667, 0.1667, 0.4628], ["N", 0.3333, 0.5, 0.4628], ["N", 0.5, 0.8333, 0.4628], ["N", 0.5, 0.3333, 0.4628], ["N", 0.6667, 0.6667, 0.4628], ["N", 0.8333, 1.0, 0.4628], ["N", 0.6667, 0.1667, 0.4628], ["N", 0.8333, 0.5, 0.4628], ["N", 0.0, 0.8333, 0.4628], ["N", 1.0, 0.3333, 0.4628], ["Ga", 0.1667, 0.6667, 0.422], ["Ga", 0.3333, 1.0, 0.422], ["Ga", 0.1667, 0.1667, 0.422], ["Ga", 0.3333, 0.5, 0.422], ["Ga", 0.5, 0.8333, 0.422], ["Ga", 0.5, 0.3333, 0.422], ["Ga", 0.6667, 0.6667, 0.422], ["Ga", 0.8333, 1.0, 0.422], ["Ga", 0.6667, 0.1667, 0.422], ["Ga", 0.8333, 0.5, 0.422], ["Ga", 0.0, 0.8333, 0.422], ["Ga", 1.0, 0.3333, 0.422], ["N", 0.0, 0.5, 0.4087], ["N", 0.1667, 0.8333, 0.4087], ["N", 0.0, 0.0, 0.4087], ["N", 0.1667, 0.3333, 0.4087], ["N", 0.3333, 0.6667, 0.4087], ["N", 0.3333, 0.1667, 0.4087], ["N", 0.5, 0.5, 0.4087], ["N", 0.6667, 0.8333, 0.4087], ["N", 0.5, 0.0, 0.4087], ["N", 0.6667, 0.3333, 0.4087], ["N", 0.8333, 0.6667, 0.4087], ["N", 0.8333, 0.1667, 0.4087], ["Ga", 0.0, 0.5, 0.368], ["Ga", 0.1667, 0.8333, 0.368], ["Ga", 0.0, 0.0, 0.368], ["Ga", 0.1667, 0.3333, 0.368], ["Ga", 0.3333, 0.6667, 0.368], ["Ga", 0.3333, 0.1667, 0.368], ["Ga", 0.5, 0.5, 0.368], ["Ga", 0.6667, 0.8333, 0.368], ["Ga", 0.5, 0.0, 0.368], ["Ga", 0.6667, 0.3333, 0.368], ["Ga", 0.8333, 0.6667, 0.368], ["Ga", 0.8333, 0.1667, 0.368], ["N", 0.1667, 0.6667, 0.3546], ["N", 0.3333, 1.0, 0.3546], ["N", 0.1667, 0.1667, 0.3546], ["N", 0.3333, 0.5, 0.3546], ["N", 0.5, 0.8333, 0.3546], ["N", 0.5, 0.3333, 0.3546], ["N", 0.6667, 0.6667, 0.3546], ["N", 0.8333, 1.0, 0.3546], ["N", 0.6667, 0.1667, 0.3546], ["N", 0.8333, 0.5, 0.3546], ["N", 0.0, 0.8333, 0.3546], ["N", 1.0, 0.3333, 0.3546], ["H", 0.3333, 1.0, 0.3334], ["H", 0.1667, 0.1667, 0.3334], ["H", 0.3333, 0.5, 0.3334], ["H", 0.5, 0.8333, 0.3334], ["H", 0.6667, 0.6667, 0.3334], ["H", 0.6667, 0.1667, 0.3334], ["H", 0.8333, 0.5, 0.3334], ["H", 0.0, 0.8333, 0.3334], ["H", 1.0, 0.3333, 0.3334], ["Ga", 0.0076, 0.5022, 0.9991], ["Ga", 0.1755, 0.8329, 0.0028], ["Ga", 0.0038, 0.0057, 0.9999], ["Ga", 0.1765, 0.3383, 0.9966], ["Ga", 0.3407, 0.6697, 0.0046], ["Ga", 0.333, 0.1613, 0.001], ["Ga", 0.5111, 0.5044, 0.0029], ["Ga", 0.6719, 0.8345, 0.0021], ["Ga", 0.506, 0.0023, 0.0037], ["Ga", 0.6654, 0.3296, 0.9993], ["Ga", 0.8385, 0.6757, 0.9959], ["Ga", 0.837, 0.1685, 0.9994], ["N", 0.1696, 0.6642, 0.0149], ["N", 0.3398, 0.0013, 0.0152], ["N", 0.1702, 0.1715, 0.0125], ["N", 0.3407, 0.5016, 0.0139], ["N", 0.5047, 0.8362, 0.0154], ["N", 0.5001, 0.3296, 0.0134], ["N", 0.6783, 0.6716, 0.015], ["N", 0.8373, 0.0039, 0.0135], ["N", 0.6729, 0.169, 0.0145], ["N", 0.8369, 0.5038, 0.0092], ["N", 0.0064, 0.8367, 0.0119], ["N", 0.0059, 0.3348, 0.0117], ["Ga", 0.1662, 0.6658, 0.0552], ["Ga", 0.3342, 0.0006, 0.0553], ["Ga", 0.1669, 0.1679, 0.0536], ["Ga", 0.3335, 0.4987, 0.0545], ["Ga", 0.501, 0.8338, 0.0556], ["Ga", 0.5, 0.3322, 0.0542], ["Ga", 0.669, 0.6676, 0.0548], ["Ga", 0.834, 0.0011, 0.0542], ["Ga", 0.6684, 0.1676, 0.0547], ["Ga", 0.8338, 0.5013, 0.0527], ["Ga", 0.9994, 0.8333, 0.0535], ["Ga", 0.0012, 0.3334, 0.0532], ["N", 0.0, 0.5, 0.0674], ["N", 0.1667, 0.8333, 0.0674], ["N", 0.0, 0.0, 0.0674], ["N", 0.1667, 0.3333, 0.0674], ["N", 0.3333, 0.6667, 0.0674], ["N", 0.3333, 0.1667, 0.0674], ["N", 0.5, 0.5, 0.0674], ["N", 0.6667, 0.8333, 0.0674], ["N", 0.5, 0.0, 0.0674], ["N", 0.6667, 0.3333, 0.0674], ["N", 0.8333, 0.6667, 0.0674], ["N", 0.8333, 0.1667, 0.0674], ["Ga", 0.0, 0.5, 0.1082], ["Ga", 0.1667, 0.8333, 0.1082], ["Ga", 0.0, 0.0, 0.1082], ["Ga", 0.1667, 0.3333, 0.1082], ["Ga", 0.3333, 0.6667, 0.1082], ["Ga", 0.3333, 0.1667, 0.1082], ["Ga", 0.5, 0.5, 0.1082], ["Ga", 0.6667, 0.8333, 0.1082], ["Ga", 0.5, 0.0, 0.1082], ["Ga", 0.6667, 0.3333, 0.1082], ["Ga", 0.8333, 0.6667, 0.1082], ["Ga", 0.8333, 0.1667, 0.1082], ["N", 0.1667, 0.6667, 0.1215], ["N", 0.3333, 1.0, 0.1215], ["N", 0.1667, 0.1667, 0.1215], ["N", 0.3333, 0.5, 0.1215], ["N", 0.5, 0.8333, 0.1215], ["N", 0.5, 0.3333, 0.1215], ["N", 0.6667, 0.6667, 0.1215], ["N", 0.8333, 1.0, 0.1215], ["N", 0.6667, 0.1667, 0.1215], ["N", 0.8333, 0.5, 0.1215], ["N", 0.0, 0.8333, 0.1215], ["N", 1.0, 0.3333, 0.1215], ["Ga", 0.1667, 0.6667, 0.1623], ["Ga", 0.3333, 1.0, 0.1623], ["Ga", 0.1667, 0.1667, 0.1623], ["Ga", 0.3333, 0.5, 0.1623], ["Ga", 0.5, 0.8333, 0.1623], ["Ga", 0.5, 0.3333, 0.1623], ["Ga", 0.6667, 0.6667, 0.1623], ["Ga", 0.8333, 1.0, 0.1623], ["Ga", 0.6667, 0.1667, 0.1623], ["Ga", 0.8333, 0.5, 0.1623], ["Ga", 0.0, 0.8333, 0.1623], ["Ga", 1.0, 0.3333, 0.1623], ["N", 0.0, 0.5, 0.1756], ["N", 0.1667, 0.8333, 0.1756], ["N", 0.0, 0.0, 0.1756], ["N", 0.1667, 0.3333, 0.1756], ["N", 0.3333, 0.6667, 0.1756], ["N", 0.3333, 0.1667, 0.1756], ["N", 0.5, 0.5, 0.1756], ["N", 0.6667, 0.8333, 0.1756], ["N", 0.5, 0.0, 0.1756], ["N", 0.6667, 0.3333, 0.1756], ["N", 0.8333, 0.6667, 0.1756], ["N", 0.8333, 0.1667, 0.1756], ["Ga", 0.0, 0.5, 0.2163], ["Ga", 0.1667, 0.8333, 0.2163], ["Ga", 0.0, 0.0, 0.2163], ["Ga", 0.1667, 0.3333, 0.2163], ["Ga", 0.3333, 0.6667, 0.2163], ["Ga", 0.3333, 0.1667, 0.2163], ["Ga", 0.5, 0.5, 0.2163], ["Ga", 0.6667, 0.8333, 0.2163], ["Ga", 0.5, 0.0, 0.2163], ["Ga", 0.6667, 0.3333, 0.2163], ["Ga", 0.8333, 0.6667, 0.2163], ["Ga", 0.8333, 0.1667, 0.2163], ["N", 0.1667, 0.6667, 0.2297], ["N", 0.3333, 1.0, 0.2297], ["N", 0.1667, 0.1667, 0.2297], ["N", 0.3333, 0.5, 0.2297], ["N", 0.5, 0.8333, 0.2297], ["N", 0.5, 0.3333, 0.2297], ["N", 0.6667, 0.6667, 0.2297], ["N", 0.8333, 1.0, 0.2297], ["N", 0.6667, 0.1667, 0.2297], ["N", 0.8333, 0.5, 0.2297], ["N", 0.0, 0.8333, 0.2297], ["N", 1.0, 0.3333, 0.2297], ["H", 0.3333, 1.0, 0.2509], ["H", 0.1667, 0.1667, 0.2509], ["H", 0.3333, 0.5, 0.2509], ["H", 0.5, 0.8333, 0.2509], ["H", 0.6667, 0.6667, 0.2509], ["H", 0.6667, 0.1667, 0.2509], ["H", 0.8333, 0.5, 0.2509], ["H", 0.0, 0.8333, 0.2509], ["H", 1.0, 0.3333, 0.2509], ["O", 0.4847, 0.9793, 0.8702], ["N", 0.2065, 0.3806, 0.9578], ["O", 0.8768, 0.4139, 0.8126], ["Si", 0.6532, 0.6665, 0.9492], ["O", 0.5651, 0.209, 0.6829], ["N", 0.1965, 0.0238, 0.6667], ["O", 0.3528, 0.6833, 0.9632], ["Si", 0.1739, 0.1666, 0.6619], ["N", 0.2697, 0.8107, 0.8181], ["Si", 0.862, 0.9814, 0.7813], ["O", 0.0294, 0.7031, 0.8442], ["Si", 0.945, 0.8842, 0.9406], ["La", 0.0143, 0.6292, 0.9171], ["O", 0.1825, 0.9422, 0.8702], ["O", 0.7588, 0.7111, 0.6476], ["N", 0.7721, 0.978, 0.6576], ["La", 0.4917, 0.0307, 0.8249], ["N", 0.0954, 0.8955, 0.9271], ["O", 0.9875, 0.0154, 0.9614], ["Si", 0.5156, 0.9212, 0.7644], ["N", 0.1926, 0.8177, 0.6263], ["Si", 0.2066, 0.7736, 0.7847], ["Si", 0.489, 0.6909, 0.6358], ["O", 0.0086, 0.1074, 0.6751], ["O", 0.498, 0.237, 0.8125], ["O", 0.0948, 0.8285, 0.7779], ["Si", 0.8312, 0.4208, 0.7297], ["N", 0.7123, 0.5007, 0.613], ["Si", 0.409, 0.2556, 0.7889], ["Si", 0.5748, 0.4675, 0.7365], ["N", 0.6896, 0.4263, 0.7205], ["O", 0.8458, 0.4707, 0.7621], ["O", 0.1959, 0.6714, 0.8745], ["N", 0.6445, 0.1464, 0.9136], ["O", 0.2783, 0.3155, 0.6736], ["O", 0.5645, 0.3396, 0.9019], ["Si", 0.6604, 0.9075, 0.6842], ["Si", 0.8176, 0.3202, 0.8407], ["La", 0.0245, 0.1967, 0.9143], ["Si", 0.9334, 0.1025, 0.6418], ["Si", 0.5087, 0.826, 0.9508], ["O", 0.9153, 0.8339, 0.8634], ["O", 0.5436, 0.0806, 0.7534], ["N", 0.6334, 0.7989, 0.9641], ["O", 0.5725, 0.9303, 0.795], ["La", 0.3642, 0.509, 0.699], ["N", 0.5687, 0.6258, 0.9189], ["Si", 0.4916, 0.9917, 0.9027], ["Si", 0.7611, 0.8507, 0.6366], ["O", 0.2263, 0.8372, 0.9661], ["Si", 0.2603, 0.5749, 0.8853], ["N", 0.4895, 0.5385, 0.629], ["N", 0.4932, 0.4044, 0.7674], ["O", 0.9511, 0.3769, 0.8618], ["N", 0.2051, 0.1647, 0.9054], ["O", 0.9598, 0.519, 0.7087], ["Si", 0.0897, 0.3899, 0.8466], ["Si", 0.9497, 0.0218, 0.7082], ["La", 0.4149, 0.3434, 0.9297], ["O", 0.209, 0.5613, 0.9178], ["N", 0.8334, 0.7192, 0.9547], ["O", 0.9159, 0.9556, 0.6219], ["O", 0.8114, 0.1716, 0.9604], ["Si", 0.1804, 0.6629, 0.6373], ["N", 0.7666, 0.9008, 0.7099], ["Si", 0.1739, 0.9492, 0.7007], ["N", 0.0215, 0.3628, 0.7654], ["Si", 0.9588, 0.4614, 0.782], ["N", 0.3467, 0.0241, 0.7141], ["O", 0.0262, 0.0339, 0.7761], ["O", 0.1839, 0.4116, 0.8748], ["Si", 0.5797, 0.3529, 0.6932], ["O", 0.5358, 0.9854, 0.963], ["Si", 0.186, 0.5123, 0.7579], ["O", 0.7722, 0.1596, 0.8322], ["O", 0.3252, 0.5574, 0.7799], ["Si", 0.5512, 0.7356, 0.8978], ["Si", 0.2107, 0.5298, 0.9513], ["Si", 0.2095, 0.0173, 0.9002], ["O", 0.0572, 0.5316, 0.6214], ["O", 0.6252, 0.2627, 0.963], ["O", 0.1095, 0.1883, 0.632], ["O", 0.5694, 0.5155, 0.9665], ["O", 0.2924, 0.3059, 0.7968], ["O", 0.9828, 0.1664, 0.7239], ["Si", 0.8913, 0.1103, 0.8366], ["Si", 0.4721, 0.0434, 0.6898], ["O", 0.7701, 0.8317, 0.7662], ["Si", 0.9126, 0.221, 0.746], ["O", 0.2572, 0.4053, 0.7429], ["O", 0.8353, 0.4278, 0.9095], ["O", 0.3053, 0.1132, 0.9632], ["O", 0.5534, 0.8324, 0.7431], ["Si", 0.644, 0.5457, 0.6395], ["N", 0.3377, 0.8605, 0.7619], ["N", 0.5046, 0.8472, 0.9162], ["O", 0.069, 0.5361, 0.9608], ["O", 0.4189, 0.6409, 0.8774], ["O", 0.3999, 0.9664, 0.6604], ["O", 0.1609, 0.5374, 0.8308], ["O", 0.4558, 0.3589, 0.7116], ["N", 0.9086, 0.0786, 0.8701], ["O", 0.5757, 0.9821, 0.6957], ["O", 0.8242, 0.0929, 0.7676], ["Si", 0.844, 0.9129, 0.8792], ["O", 0.2093, 0.59, 0.7243], ["O", 0.8481, 0.983, 0.8152], ["O", 0.3351, 0.6727, 0.6251], ["N", 0.0541, 0.9651, 0.7172], ["O", 0.1368, 0.7841, 0.7], ["O", 0.1795, 0.62, 0.6705], ["O", 0.3462, 0.112, 0.621], ["O", 0.1088, 0.9685, 0.8208], ["Si", 0.2542, 0.9657, 0.9465], ["O", 0.6772, 0.8211, 0.8761], ["Si", 0.6651, 0.1543, 0.9489], ["Si", 0.0581, 0.8645, 0.8472], ["Si", 0.12, 0.6326, 0.702], ["Si", 0.3733, 0.0212, 0.7494], ["O", 0.6968, 0.3056, 0.8616], ["N", 0.3032, 0.0919, 0.773], ["Si", 0.1337, 0.9854, 0.7862], ["Si", 0.348, 0.4261, 0.7721], ["O", 0.527, 0.7457, 0.6695], ["O", 0.8134, 0.2654, 0.7287], ["Si", 0.6869, 0.3074, 0.8962], ["O", 0.6166, 0.4554, 0.6672], ["O", 0.0415, 0.2528, 0.8283], ["N", 0.3484, 0.0005, 0.9162], ["O", 0.8757, 0.9217, 0.9137], ["N", 0.621, 0.8158, 0.6171], ["Si", 0.6738, 0.7894, 0.7378], ["N", 0.1172, 0.6033, 0.777], ["Si", 0.1699, 0.6863, 0.8399], ["O", 0.8816, 0.1897, 0.623], ["N", 0.5879, 0.6204, 0.7291], ["Si", 0.2816, 0.9804, 0.6424]]}, "structure_after_r2scan": {"lattice_angstrom": [[9.567, 5.524, 0.0], [-9.567, 5.524, 0.0], [0.0, 0.0, 48.019]], "sites_fractional": [["Ga", 0.0043, 0.4984, 0.5846], ["Ga", 0.1622, 0.8258, 0.5865], ["Ga", 0.9854, 0.9887, 0.584], ["Ga", 0.1567, 0.3143, 0.5882], ["Ga", 0.3262, 0.6613, 0.5826], ["Ga", 0.3311, 0.1578, 0.584], ["Ga", 0.4996, 0.5029, 0.5886], ["Ga", 0.6576, 0.8289, 0.5799], ["Ga", 0.4952, 0.9986, 0.5785], ["Ga", 0.6682, 0.3534, 0.5868], ["Ga", 0.8174, 0.6421, 0.5849], ["Ga", 0.8314, 0.1675, 0.5855], ["N", 0.1658, 0.6662, 0.57], ["N", 0.3254, 0.9908, 0.5695], ["N", 0.1594, 0.1541, 0.5722], ["N", 0.3238, 0.4898, 0.5737], ["N", 0.489, 0.8293, 0.5687], ["N", 0.4912, 0.3313, 0.5721], ["N", 0.6615, 0.6626, 0.5696], ["N", 0.8268, 0.0004, 0.5697], ["N", 0.6633, 0.1722, 0.574], ["N", 0.8417, 0.4931, 0.5686], ["N", 0.99, 0.8218, 0.5736], ["N", 0.0025, 0.3296, 0.572], ["Ga", 0.1662, 0.6669, 0.5301], ["Ga", 0.3307, 0.9985, 0.5294], ["Ga", 0.1659, 0.1658, 0.5309], ["Ga", 0.3322, 0.4971, 0.5317], ["Ga", 0.4982, 0.8319, 0.5286], ["Ga", 0.4993, 0.3342, 0.5314], ["Ga", 0.666, 0.6646, 0.53], ["Ga", 0.8333, 0.001, 0.5298], ["Ga", 0.6685, 0.1703, 0.5309], ["Ga", 0.835, 0.4994, 0.5296], ["Ga", 0.9981, 0.8307, 0.5315], ["Ga", 0.0017, 0.334, 0.5312], ["N", 0.0, 0.5, 0.5169], ["N", 0.1667, 0.8333, 0.5169], ["N", 0.0, 0.0, 0.5169], ["N", 0.1667, 0.3333, 0.5169], ["N", 0.3333, 0.6667, 0.5169], ["N", 0.3333, 0.1667, 0.5169], ["N", 0.5, 0.5, 0.5169], ["N", 0.6667, 0.8333, 0.5169], ["N", 0.5, 0.0, 0.5169], ["N", 0.6667, 0.3333, 0.5169], ["N", 0.8333, 0.6667, 0.5169], ["N", 0.8333, 0.1667, 0.5169], ["Ga", 0.0, 0.5, 0.4761], ["Ga", 0.1667, 0.8333, 0.4761], ["Ga", 0.0, 0.0, 0.4761], ["Ga", 0.1667, 0.3333, 0.4761], ["Ga", 0.3333, 0.6667, 0.4761], ["Ga", 0.3333, 0.1667, 0.4761], ["Ga", 0.5, 0.5, 0.4761], ["Ga", 0.6667, 0.8333, 0.4761], ["Ga", 0.5, 0.0, 0.4761], ["Ga", 0.6667, 0.3333, 0.4761], ["Ga", 0.8333, 0.6667, 0.4761], ["Ga", 0.8333, 0.1667, 0.4761], ["N", 0.1667, 0.6667, 0.4628], ["N", 0.3333, 1.0, 0.4628], ["N", 0.1667, 0.1667, 0.4628], ["N", 0.3333, 0.5, 0.4628], ["N", 0.5, 0.8333, 0.4628], ["N", 0.5, 0.3333, 0.4628], ["N", 0.6667, 0.6667, 0.4628], ["N", 0.8333, 1.0, 0.4628], ["N", 0.6667, 0.1667, 0.4628], ["N", 0.8333, 0.5, 0.4628], ["N", 0.0, 0.8333, 0.4628], ["N", 1.0, 0.3333, 0.4628], ["Ga", 0.1667, 0.6667, 0.422], ["Ga", 0.3333, 1.0, 0.422], ["Ga", 0.1667, 0.1667, 0.422], ["Ga", 0.3333, 0.5, 0.422], ["Ga", 0.5, 0.8333, 0.422], ["Ga", 0.5, 0.3333, 0.422], ["Ga", 0.6667, 0.6667, 0.422], ["Ga", 0.8333, 1.0, 0.422], ["Ga", 0.6667, 0.1667, 0.422], ["Ga", 0.8333, 0.5, 0.422], ["Ga", 0.0, 0.8333, 0.422], ["Ga", 1.0, 0.3333, 0.422], ["N", 0.0, 0.5, 0.4087], ["N", 0.1667, 0.8333, 0.4087], ["N", 0.0, 0.0, 0.4087], ["N", 0.1667, 0.3333, 0.4087], ["N", 0.3333, 0.6667, 0.4087], ["N", 0.3333, 0.1667, 0.4087], ["N", 0.5, 0.5, 0.4087], ["N", 0.6667, 0.8333, 0.4087], ["N", 0.5, 0.0, 0.4087], ["N", 0.6667, 0.3333, 0.4087], ["N", 0.8333, 0.6667, 0.4087], ["N", 0.8333, 0.1667, 0.4087], ["Ga", 0.0, 0.5, 0.368], ["Ga", 0.1667, 0.8333, 0.368], ["Ga", 0.0, 0.0, 0.368], ["Ga", 0.1667, 0.3333, 0.368], ["Ga", 0.3333, 0.6667, 0.368], ["Ga", 0.3333, 0.1667, 0.368], ["Ga", 0.5, 0.5, 0.368], ["Ga", 0.6667, 0.8333, 0.368], ["Ga", 0.5, 0.0, 0.368], ["Ga", 0.6667, 0.3333, 0.368], ["Ga", 0.8333, 0.6667, 0.368], ["Ga", 0.8333, 0.1667, 0.368], ["N", 0.1667, 0.6667, 0.3546], ["N", 0.3333, 1.0, 0.3546], ["N", 0.1667, 0.1667, 0.3546], ["N", 0.3333, 0.5, 0.3546], ["N", 0.5, 0.8333, 0.3546], ["N", 0.5, 0.3333, 0.3546], ["N", 0.6667, 0.6667, 0.3546], ["N", 0.8333, 1.0, 0.3546], ["N", 0.6667, 0.1667, 0.3546], ["N", 0.8333, 0.5, 0.3546], ["N", 0.0, 0.8333, 0.3546], ["N", 1.0, 0.3333, 0.3546], ["H", 0.3333, 1.0, 0.3334], ["H", 0.1667, 0.1667, 0.3334], ["H", 0.3333, 0.5, 0.3334], ["H", 0.5, 0.8333, 0.3334], ["H", 0.6667, 0.6667, 0.3334], ["H", 0.6667, 0.1667, 0.3334], ["H", 0.8333, 0.5, 0.3334], ["H", 0.0, 0.8333, 0.3334], ["H", 1.0, 0.3333, 0.3334], ["Ga", 0.0065, 0.5049, 0.9984], ["Ga", 0.1752, 0.8354, 0.0023], ["Ga", 0.0032, 0.008, 0.9995], ["Ga", 0.1753, 0.3416, 0.9959], ["Ga", 0.3401, 0.6719, 0.0038], ["Ga", 0.3323, 0.1632, 0.0003], ["Ga", 0.5106, 0.5064, 0.0024], ["Ga", 0.6704, 0.8367, 0.0016], ["Ga", 0.5054, 0.0046, 0.0031], ["Ga", 0.6651, 0.3319, 0.999], ["Ga", 0.8378, 0.6789, 0.9952], ["Ga", 0.8363, 0.1707, 0.9988], ["N", 0.1695, 0.6665, 0.0147], ["N", 0.3397, 0.0038, 0.015], ["N", 0.17, 0.1742, 0.0123], ["N", 0.3407, 0.5043, 0.0136], ["N", 0.5035, 0.8384, 0.0152], ["N", 0.4997, 0.3316, 0.0132], ["N", 0.6777, 0.6738, 0.0148], ["N", 0.8366, 0.0059, 0.0133], ["N", 0.6723, 0.1706, 0.0143], ["N", 0.8363, 0.5063, 0.0093], ["N", 0.006, 0.839, 0.0118], ["N", 0.0046, 0.3371, 0.0116], ["Ga", 0.1662, 0.6661, 0.0548], ["Ga", 0.3343, 0.001, 0.055], ["Ga", 0.1669, 0.1684, 0.0533], ["Ga", 0.3335, 0.4991, 0.0541], ["Ga", 0.5008, 0.8341, 0.0553], ["Ga", 0.4998, 0.3323, 0.0539], ["Ga", 0.669, 0.6679, 0.0544], ["Ga", 0.8339, 0.0015, 0.0538], ["Ga", 0.6683, 0.1677, 0.0544], ["Ga", 0.8339, 0.5018, 0.0523], ["Ga", 0.9993, 0.8335, 0.0532], ["Ga", 0.0009, 0.3337, 0.0528], ["N", 0.0, 0.5, 0.0674], ["N", 0.1667, 0.8333, 0.0674], ["N", 0.0, 0.0, 0.0674], ["N", 0.1667, 0.3333, 0.0674], ["N", 0.3333, 0.6667, 0.0674], ["N", 0.3333, 0.1667, 0.0674], ["N", 0.5, 0.5, 0.0674], ["N", 0.6667, 0.8333, 0.0674], ["N", 0.5, 0.0, 0.0674], ["N", 0.6667, 0.3333, 0.0674], ["N", 0.8333, 0.6667, 0.0674], ["N", 0.8333, 0.1667, 0.0674], ["Ga", 0.0, 0.5, 0.1082], ["Ga", 0.1667, 0.8333, 0.1082], ["Ga", 0.0, 0.0, 0.1082], ["Ga", 0.1667, 0.3333, 0.1082], ["Ga", 0.3333, 0.6667, 0.1082], ["Ga", 0.3333, 0.1667, 0.1082], ["Ga", 0.5, 0.5, 0.1082], ["Ga", 0.6667, 0.8333, 0.1082], ["Ga", 0.5, 0.0, 0.1082], ["Ga", 0.6667, 0.3333, 0.1082], ["Ga", 0.8333, 0.6667, 0.1082], ["Ga", 0.8333, 0.1667, 0.1082], ["N", 0.1667, 0.6667, 0.1215], ["N", 0.3333, 1.0, 0.1215], ["N", 0.1667, 0.1667, 0.1215], ["N", 0.3333, 0.5, 0.1215], ["N", 0.5, 0.8333, 0.1215], ["N", 0.5, 0.3333, 0.1215], ["N", 0.6667, 0.6667, 0.1215], ["N", 0.8333, 1.0, 0.1215], ["N", 0.6667, 0.1667, 0.1215], ["N", 0.8333, 0.5, 0.1215], ["N", 0.0, 0.8333, 0.1215], ["N", 1.0, 0.3333, 0.1215], ["Ga", 0.1667, 0.6667, 0.1623], ["Ga", 0.3333, 1.0, 0.1623], ["Ga", 0.1667, 0.1667, 0.1623], ["Ga", 0.3333, 0.5, 0.1623], ["Ga", 0.5, 0.8333, 0.1623], ["Ga", 0.5, 0.3333, 0.1623], ["Ga", 0.6667, 0.6667, 0.1623], ["Ga", 0.8333, 1.0, 0.1623], ["Ga", 0.6667, 0.1667, 0.1623], ["Ga", 0.8333, 0.5, 0.1623], ["Ga", 0.0, 0.8333, 0.1623], ["Ga", 1.0, 0.3333, 0.1623], ["N", 0.0, 0.5, 0.1756], ["N", 0.1667, 0.8333, 0.1756], ["N", 0.0, 0.0, 0.1756], ["N", 0.1667, 0.3333, 0.1756], ["N", 0.3333, 0.6667, 0.1756], ["N", 0.3333, 0.1667, 0.1756], ["N", 0.5, 0.5, 0.1756], ["N", 0.6667, 0.8333, 0.1756], ["N", 0.5, 0.0, 0.1756], ["N", 0.6667, 0.3333, 0.1756], ["N", 0.8333, 0.6667, 0.1756], ["N", 0.8333, 0.1667, 0.1756], ["Ga", 0.0, 0.5, 0.2163], ["Ga", 0.1667, 0.8333, 0.2163], ["Ga", 0.0, 0.0, 0.2163], ["Ga", 0.1667, 0.3333, 0.2163], ["Ga", 0.3333, 0.6667, 0.2163], ["Ga", 0.3333, 0.1667, 0.2163], ["Ga", 0.5, 0.5, 0.2163], ["Ga", 0.6667, 0.8333, 0.2163], ["Ga", 0.5, 0.0, 0.2163], ["Ga", 0.6667, 0.3333, 0.2163], ["Ga", 0.8333, 0.6667, 0.2163], ["Ga", 0.8333, 0.1667, 0.2163], ["N", 0.1667, 0.6667, 0.2297], ["N", 0.3333, 1.0, 0.2297], ["N", 0.1667, 0.1667, 0.2297], ["N", 0.3333, 0.5, 0.2297], ["N", 0.5, 0.8333, 0.2297], ["N", 0.5, 0.3333, 0.2297], ["N", 0.6667, 0.6667, 0.2297], ["N", 0.8333, 1.0, 0.2297], ["N", 0.6667, 0.1667, 0.2297], ["N", 0.8333, 0.5, 0.2297], ["N", 0.0, 0.8333, 0.2297], ["N", 1.0, 0.3333, 0.2297], ["H", 0.3333, 1.0, 0.2509], ["H", 0.1667, 0.1667, 0.2509], ["H", 0.3333, 0.5, 0.2509], ["H", 0.5, 0.8333, 0.2509], ["H", 0.6667, 0.6667, 0.2509], ["H", 0.6667, 0.1667, 0.2509], ["H", 0.8333, 0.5, 0.2509], ["H", 0.0, 0.8333, 0.2509], ["H", 1.0, 0.3333, 0.2509], ["O", 0.4832, 0.9854, 0.8695], ["N", 0.2019, 0.3871, 0.9574], ["O", 0.8671, 0.4212, 0.8119], ["Si", 0.6501, 0.6699, 0.9488], ["O", 0.5554, 0.2168, 0.6818], ["N", 0.1906, 0.037, 0.6644], ["O", 0.3494, 0.688, 0.9628], ["Si", 0.1748, 0.1842, 0.6592], ["N", 0.262, 0.8213, 0.8177], ["Si", 0.8514, 0.9879, 0.7808], ["O", 0.0244, 0.7089, 0.8448], ["Si", 0.9421, 0.888, 0.9401], ["La", 0.0086, 0.6366, 0.914], ["O", 0.1795, 0.9514, 0.8695], ["O", 0.7619, 0.7186, 0.6458], ["N", 0.7704, 0.9845, 0.6578], ["La", 0.4858, 0.0405, 0.824], ["N", 0.0922, 0.8999, 0.9265], ["O", 0.9851, 0.0177, 0.9614], ["Si", 0.504, 0.9282, 0.7634], ["N", 0.1896, 0.8225, 0.6258], ["Si", 0.1975, 0.7816, 0.7843], ["Si", 0.4885, 0.6978, 0.6357], ["O", 0.0114, 0.1308, 0.6721], ["O", 0.4867, 0.2443, 0.8118], ["O", 0.0843, 0.8349, 0.7774], ["Si", 0.8234, 0.4312, 0.7292], ["N", 0.7094, 0.502, 0.6127], ["Si", 0.3978, 0.2626, 0.7882], ["Si", 0.5647, 0.4752, 0.7358], ["N", 0.6803, 0.4343, 0.7201], ["O", 0.8396, 0.4826, 0.7614], ["O", 0.1948, 0.6808, 0.8741], ["N", 0.6429, 0.1504, 0.9132], ["O", 0.2819, 0.3344, 0.6696], ["O", 0.5528, 0.3334, 0.9014], ["Si", 0.6549, 0.9163, 0.684], ["Si", 0.8119, 0.3289, 0.8402], ["La", 0.0186, 0.199, 0.9137], ["Si", 0.9258, 0.1123, 0.6414], ["Si", 0.5062, 0.8298, 0.9501], ["O", 0.9121, 0.8403, 0.8632], ["O", 0.5322, 0.0871, 0.7522], ["N", 0.6295, 0.8015, 0.9638], ["O", 0.5635, 0.9385, 0.7938], ["La", 0.3545, 0.5185, 0.6993], ["N", 0.5658, 0.6304, 0.9186], ["Si", 0.4889, 0.9961, 0.9019], ["Si", 0.7615, 0.8589, 0.6368], ["O", 0.2252, 0.8433, 0.9658], ["Si", 0.2563, 0.5818, 0.8848], ["N", 0.4921, 0.5481, 0.6281], ["N", 0.481, 0.41, 0.7663], ["O", 0.9466, 0.3871, 0.861], ["N", 0.201, 0.1697, 0.9054], ["O", 0.9513, 0.5287, 0.7077], ["Si", 0.0847, 0.3979, 0.8461], ["Si", 0.9402, 0.0305, 0.7077], ["La", 0.4091, 0.3531, 0.9278], ["O", 0.2047, 0.5681, 0.9174], ["N", 0.8304, 0.7236, 0.9545], ["O", 0.9156, 0.9683, 0.6218], ["O", 0.8107, 0.1743, 0.96], ["Si", 0.1782, 0.6687, 0.6375], ["N", 0.7589, 0.9073, 0.7096], ["Si", 0.1666, 0.9597, 0.6989], ["N", 0.0112, 0.3711, 0.7644], ["Si", 0.9503, 0.4699, 0.7815], ["N", 0.3371, 0.0313, 0.7131], ["O", 0.0145, 0.038, 0.7751], ["O", 0.177, 0.418, 0.8746], ["Si", 0.5715, 0.3607, 0.6929], ["O", 0.5354, 0.9897, 0.9627], ["Si", 0.1766, 0.5206, 0.7577], ["O", 0.7677, 0.1685, 0.8319], ["O", 0.3182, 0.5663, 0.7789], ["Si", 0.5478, 0.7396, 0.8972], ["Si", 0.2047, 0.5359, 0.9507], ["Si", 0.2075, 0.0238, 0.8997], ["O", 0.0578, 0.5359, 0.6213], ["O", 0.6274, 0.2674, 0.9629], ["O", 0.111, 0.2096, 0.6277], ["O", 0.5652, 0.5183, 0.9659], ["O", 0.2808, 0.3125, 0.7959], ["O", 0.9709, 0.1771, 0.7217], ["Si", 0.8851, 0.1176, 0.8364], ["Si", 0.4648, 0.0518, 0.6896], ["O", 0.7572, 0.8371, 0.7661], ["Si", 0.9024, 0.2292, 0.7451], ["O", 0.2449, 0.411, 0.7422], ["O", 0.8275, 0.4336, 0.9091], ["O", 0.3044, 0.1179, 0.9627], ["O", 0.5432, 0.8412, 0.7417], ["Si", 0.6439, 0.5518, 0.6391], ["N", 0.3263, 0.867, 0.7609], ["N", 0.5018, 0.8514, 0.9156], ["O", 0.064, 0.5422, 0.9604], ["O", 0.4145, 0.6435, 0.8772], ["O", 0.3919, 0.9718, 0.6604], ["O", 0.1579, 0.546, 0.8305], ["O", 0.4465, 0.3674, 0.7105], ["N", 0.9018, 0.0838, 0.87], ["O", 0.572, 0.9934, 0.6945], ["O", 0.8155, 0.0988, 0.7662], ["Si", 0.8393, 0.9179, 0.8787], ["O", 0.2006, 0.6016, 0.7242], ["O", 0.8396, 0.9911, 0.8147], ["O", 0.3335, 0.678, 0.6249], ["N", 0.0487, 0.9785, 0.7151], ["O", 0.1277, 0.7934, 0.6973], ["O", 0.1757, 0.6264, 0.6705], ["O", 0.3484, 0.1156, 0.6198], ["O", 0.0994, 0.9759, 0.8203], ["Si", 0.2516, 0.97, 0.9457], ["O", 0.673, 0.8236, 0.8755], ["Si", 0.6644, 0.1579, 0.9483], ["Si", 0.0543, 0.8718, 0.8466], ["Si", 0.1121, 0.6426, 0.7016], ["Si", 0.3618, 0.0281, 0.7487], ["O", 0.6915, 0.3127, 0.8613], ["N", 0.2919, 0.0984, 0.7722], ["Si", 0.1234, 0.9918, 0.7857], ["Si", 0.3372, 0.4326, 0.7713], ["O", 0.5243, 0.7539, 0.669], ["O", 0.8036, 0.275, 0.728], ["Si", 0.6805, 0.3097, 0.8959], ["O", 0.6156, 0.4652, 0.667], ["O", 0.0357, 0.2598, 0.8281], ["N", 0.344, 0.0023, 0.9154], ["O", 0.8719, 0.9251, 0.9133], ["N", 0.6208, 0.8257, 0.6173], ["Si", 0.6624, 0.796, 0.7376], ["N", 0.1095, 0.6107, 0.7773], ["Si", 0.166, 0.6949, 0.8394], ["O", 0.871, 0.1958, 0.6226], ["N", 0.5755, 0.6275, 0.7281], ["Si", 0.2769, 0.9866, 0.6418]]}, "definitions": "The barrier for holes is the channel's valence edge less the insulator's, and that for electrons is the insulator's conduction edge less the channel's. By our own rule, the glass's valence edge passes over one filled level for every 20 anions, which in oxides usually puts it 0.2 to 0.7 eV under the highest, and with nitrogen can put it further. Its conduction edge passes over up to as many empty levels that are spread over fewer than ten atoms.", "run_times": ["r²SCAN and HSE06 on the channel's crystal (4 atoms): 11 s on 16 vCPUs (Intel Xeon).", "melt, quench and vibrations of the glass with PET-MAD, 6 runs (116 atoms): 2,713 to 3,152 s each on 4 vCPUs (AMD EPYC).", "r²SCAN relaxation of the glass in the DFT code, 6 runs (116 atoms): 167 to 418 s each on 16 vCPUs (AMD EPYC, Intel Xeon).", "levels of the glass in the DFT code, once with HSE06 and twice with dielectric-dependent PBE0, 6 runs (116 atoms): 195 to 285 s each on 16 vCPUs (AMD EPYC).", "melt and quench of the insulator on the channel with PET-MAD, 10 runs (305 atoms): 1,014 to 4,996 s each on 16 vCPUs (AMD EPYC, Intel Xeon).", "r²SCAN relaxation of the stack in the DFT code, 10 runs (395 atoms): 495 to 1,679 s each on 16 vCPUs (AMD EPYC, Intel Xeon)."]}